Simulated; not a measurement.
{"formula": "ScVP", "space_group": "P4/nmm", "property": "surface energy and work function", "of": {"face": "(1 0 1)", "terminations": ["half a plane of Sc, with Sc at 0.70 Å beneath it as cut", "half a plane of Sc, with V at 0.45 Å beneath it as cut"]}, "method": {"name": "r²SCAN on a slab", "program": "dft", "known_error": "In our r²SCAN tests, work functions were 0.2 eV too low on average and up to 0.7 (37 faces of 16 crystals), and five elements' mean surface energies within 21% of measurement; compounds' are untested."}, "notes": ["The surface stress is rough: in our test on one face of a metal, it went from 0.8 to 1.9 N/m with the mesh and the thickness.", "The cut leaves half of one plane on each side, and a face that ends in a whole plane can have very different values.", "The cut breaks 17.5 Sc–V (3.09 Å), 15.8 Sc–P (2.68 to 2.78 Å), 14.0 Sc–Sc (3.24 to 3.62 Å), 7.0 V–P (2.49 Å) and 7.0 V–V (2.56 Å) bonds per nm², for the two new faces together.", "The slab's two sides differ, so its energy and stress are their means, and any pair of numbers is in the order of the terminations.", "The slab is bare and stoichiometric. A learned potential (PET-OMat) chose its cut and starting positions, from which r²SCAN relaxed it, with its middle held. A reconstruction may have been missed, and no other thickness was tried."], "caution": "The crystal's structure or ground state is in some doubt; see the notes after the results.", "structure": {"origin_choice": 2, "cell": {"a": 3.618, "c": 6.997}, "sites": [["Sc", "2c", 0.25, 0.25, 0.3585], ["V", "2a", 0.75, 0.25, 0], ["P", "2c", 0.25, 0.25, 0.7558]], "relaxed_in": "r²SCAN", "starting_structure": "a calculated one from the Alexandria database", "slab": {"atoms": 60, "thickness_A": 16.1, "surface_cell": {"a": 3.62, "b": 15.75, "gamma": 90.0}}}, "values": {"mean_surface_energy_J_per_m2": 2.35, "work_function_eV": [3.18, 3.16], "mean_tensile_surface_stress_averaged_over_directions_N_per_m": 0.8, "outer_atoms_move_out_from_slab_middle_A": [{"Sc": -0.07}, {"Sc": -0.13}]}, "ground_state": {"method": "r²SCAN", "program": "dft", "energy_above_hull_meV_per_atom": 0, "magnetic_order": "none"}, "notes_on_the_results": {"notes": ["Another cut of this face gives 2.21 J/m², as the mean of its two sides.", "The remaining notes are on the crystal's structure and ground state.", "Learned potentials relaxed some other structures of this formula and put them higher, and DFT didn't calculate them, so one may still be lower."]}, "run_times": {"this_property": ["The learned potential PET-OMat, first guess at the structure, which DFT may not use (6 atoms): 8 s on 4 vCPUs (Intel Xeon).", "The learned potential PET-OMat, screening and relaxations of candidate slabs, 3 runs (at most 112 atoms): from 41 s (1 face) to 1.9 min (12 faces) on 16 vCPUs (AMD EPYC), summing to 3.3 min.", "r²SCAN relaxation in a fixed cell, 4 runs (cell with vacuum): from 14 s (12 atoms, 100 k-points, 5 steps) to 2.6 min (60 atoms, 30 k-points, 6 steps) on 16 vCPUs (AMD EPYC), summing to 4.1 min.", "r²SCAN single point, 4 runs: from 14 s (6 atoms, 2,250 k-points) to 31 s (6 atoms, 2,205 k-points) on 4 vCPUs (AMD EPYC), summing to 90 s.", "r²SCAN single point, 4 runs: from 23 s (24 atoms, 120 k-points, cell with vacuum) to 2.3 min (60 atoms, 60 k-points, cell with vacuum) on 16 vCPUs (AMD EPYC), summing to 4.0 min.", "Together these used 3.2 vCPU-hours.", "These runs were for 4 cuts of its faces together."]}}